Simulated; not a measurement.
{"formula": "YbCu4Ga8", "space_group": "I4/mmm", "property": "orbital make-up of the electronic states", "method": {"name": "r²SCAN, with Löwdin's projections of the states", "program": "our DFT code", "known_error": "In our tests on 61 crystals, our DFT code and VASP agreed within 0.05 eV on a centre and 1 point on a share nine times in ten, but another choice of orbitals often changes a share by 10 to 60% of itself, and typically moves a centre by 0.1 eV, or by 0.3 for an early metal's d and 0.7 for a metal's p."}, "notes": ["Our DFT code projects the states on free atoms' orbitals, made orthogonal by Löwdin's method, and our own script averages over energy, so counts and shares are approximate.", "A shell's centre is the mean energy of the middle 80% of its filled states, over all its element's atoms, and its marks are the means around their 10% and 90% points. Its count includes its share of the bonds, so a formally empty shell has one too.", "Energies are from the Fermi level, and states are counted down to −12 eV, or −17 for Yb 5d, Ga 4s and Ga 4p. A shell may have gaps between its marks, so its centre is a mean and needn't be a level. Weight in a distant band can pull a mark far out, and the centre too.", "Densities of states are of both spins, and are converged to about 5%, except beside narrow peaks and in dips. Those at the Fermi level are averaged over about 0.1 eV, so beside a steep edge they take in its tail.", "The rest of the states lies in shells that aren't named, such as most elements' outer s, or in no orbital, as between the atoms. Most metals' empty p shells aren't projected on, so their neighbours' counts and shares take in part of that weight.", "The d shell of Yb is wide enough to take in part of the neighbours' states, so its weight in the filled states and at the Fermi level can be too high.", "These states are calculated without spin–orbit coupling, which would split Yb 4f.", "The remaining notes are on the crystal's structure and ground state.", "r²SCAN binds trivalent Yb too weakly, by about 0.6 eV for each Yb atom beyond its usual error, and divalent YbCl₂ by 0.4, in our tests against measurement. It also puts Yb's filled 4f levels too high, which narrows the gap of a compound of divalent Yb or closes it."], "caution": "The crystal's structure or ground state is in some doubt; see the notes after the results.", "structure": {"cell": {"a": 8.727, "c": 5.172}, "sites": [["Yb", "2a", 0, 0, 0], ["Cu", "8f", 0.25, 0.25, 0.25], ["Ga", "8i", 0.3454, 0, 0], ["Ga", "8j", 0.2823, 0.5, 0]], "relaxed_in": "r²SCAN", "starting_structure": "a calculated one from the Materials Project"}, "values": {"filled_shells": {"Yb 5d": {"electrons_per_atom": 2.3, "centre_eV": -3.99, "lower_mark_eV": -9.5, "upper_mark_eV": -0.7}, "Yb 4f": {"electrons_per_atom": 13.7, "centre_eV": -0.55, "lower_mark_eV": -0.7, "upper_mark_eV": -0.4}, "Cu 3d": {"electrons_per_atom": 9.7, "centre_eV": -3.94, "lower_mark_eV": -5.1, "upper_mark_eV": -2.8}, "Ga 4s": {"electrons_per_atom": 1.1, "centre_eV": -6.79, "lower_mark_eV": -10.8, "upper_mark_eV": -1.5}, "Ga 4p": {"electrons_per_atom": 2.2, "centre_eV": -4.44, "lower_mark_eV": -9.3, "upper_mark_eV": -1.0}}, "states_at_the_fermi_level_per_eV_per_atom": 0.28, "mean_states_per_eV_per_atom_in_ranges_from_the_fermi_level": {"−1.5 to 0 eV": 0.97, "−0.3 to 0 eV": 0.32, "0 to 0.3 eV": 0.26, "0 to 1.5 eV": 0.31}, "shares_at_the_fermi_level_percent": {"Ga 4p": 41, "Ga 4s": 20, "Yb 4f": 15, "Cu 3d": 9, "Yb 5d": 8, "the rest": 7}, "states_at_the_fermi_level_per_eV_per_atom_of_its_element": {"Yb 5d": 0.28, "Yb 4f": 0.55, "Cu 3d": 0.083, "Ga 4s": 0.092, "Ga 4p": 0.19}}, "ground_state": {"method": "r²SCAN", "program": "our DFT code", "energy_above_hull_meV_per_atom": 40, "magnetic_order": "none"}, "notes_on_the_results": {"notes": ["Within 1.5 eV of the Fermi level the density of states, per eV and atom and averaged over about 0.1 eV, is highest (4.65) at −0.55 eV. It stays above half of that from −0.68 to −0.43 eV. Within 1.5 eV of the Fermi level it is lowest (0.25) at +0.10 eV.", "The remaining notes are on the crystal's structure and ground state.", "Learned potentials relaxed some other structures of this formula and put them higher, and DFT didn't calculate them, so one may still be lower.", "Spin–orbit coupling takes the ground state's density of states at the Fermi level from 0.28 to 0.34 per eV per atom."]}, "run_times": {"this_property": ["Our DFT code, r²SCAN single point with density of states (13 atoms, 8×8×8 k-mesh, 15×15×15 k-mesh for the density of states): 45 s on 16 vCPUs (AMD EPYC)."]}}